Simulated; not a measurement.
{"formula": "Ag3ReCl7", "space_group": "Cm", "property": "Bader charges", "method": {"name": "r²SCAN+rVV10, with Bader's analysis of the density", "program": "our DFT code", "known_error": "In our tests on over 100 crystals, our DFT code's and VASP's mean charges of an element differed by 0.01 e in the median, and by about 0.3 e at most, in perchlorates, where our DFT code's match a calculation with all the electrons."}, "notes": ["A Bader charge is not an oxidation state: in a salt it's usually smaller, and in an alloy it also counts how the atoms share the space.", "Our own script averages the atoms' charges, and gives any maximum of the density on a bond between two like atoms of a non-metal or metalloid to those atoms.", "The values leave out spin–orbit coupling.", "The remaining notes are on the crystal's structure and ground state.", "Without a U, the gap in r²SCAN+rVV10 of a compound with moments on an open d shell can be several times too narrow.", "With spin–orbit coupling a gap in r²SCAN+rVV10 is usually too narrow, so it needn't be nearer the real one than the gap without.", "The magnetic orders were compared without spin–orbit coupling, which is strong on Re, and can change which is lowest.", "r²SCAN+rVV10 can choose the wrong magnetic order, or give one to a crystal that really has none."], "caution": "The crystal's structure or ground state is in some doubt; see the notes after the results.", "structure": {"cell": {"a": 11.182, "b": 7.059, "c": 7.835, "beta": 121.66}, "sites": [["Ag", "2a", 0, 0, 0], ["Ag", "4b", -0.0482, 0.205, 0.4196], ["Re", "2a", 0.6024, 0, -0.1057], ["Cl", "2a", 0.1203, 0, 0.3684], ["Cl", "2a", 0.5772, 0, 0.167], ["Cl", "2a", 0.6293, 0, 0.6119], ["Cl", "4b", -0.0748, 0.2623, 0.7262], ["Cl", "4b", 0.2712, 0.2572, 0.038]], "relaxed_in": "r²SCAN+rVV10", "starting_structure": "a calculated one from the Alexandria database"}, "values": {"mean_charges_e": {"Ag": 0.6, "Re": 1.81, "Cl": -0.52}, "mean_basin_volumes_Å3": {"Ag": 21.6, "Re": 13.3, "Cl": 26.2}}, "ground_state": {"method": "r²SCAN+rVV10", "program": "our DFT code", "energy_above_hull_meV_per_atom": 55, "magnetic_order": "antiferromagnetic"}, "notes_on_the_results": {"notes": ["The remaining notes are on the crystal's structure and ground state.", "The crystal's relaxation moved far from the starting structure."]}, "run_times": {"this_property": ["Our DFT code, r²SCAN+rVV10 single point with Bader charges (22 atoms, 90 k-points, spin-polarised): 85 s on 16 vCPUs (AMD EPYC)."]}}